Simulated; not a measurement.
{"property": "core-level binding energies and their shifts (XPS)", "molecule": "GeMe4", "molecule_name": "tetramethylgermane", "structure_from": "One conformer of a single free molecule, which r²SCAN+rVV10 in our DFT code relaxed from the learned potential OrbMol's. Some such vapours are largely dimers, and some of these compounds may never have been made.", "series": ["Core levels of compounds of Ge, as free molecules, changing the ligands", "Core levels of the compounds MMe4, as free molecules, changing the central atom M"], "definition": "A binding energy is the energy that takes one electron out of that atom's core shell, with the other electrons relaxed and the nuclei held, as in the main line of an X-ray photoelectron spectrum (XPS). It counts from the vacuum level. A shift is this line less the other, so that a positive one is a higher binding energy. Its initial-state part is the change in the depth of the shell's Kohn–Sham level without a hole, and its final-state part is the rest, which is negative where the hole is better screened. Satellites, multiplets and vibrations are left out.", "method": "Plane-wave PAW DFT in VASP 6.6.1, in r²SCAN, HSE06, RPBE and PBEsol, all on that one structure, with a cutoff of 450 eV, real-space projectors, Gaussian smearing of 0.05 eV and a cube 15 Å wide, with the Coulomb kernel cut off. The PAW files are Ge_d, C and H. Each energy is the difference of two self-consistent total energies, with and without the hole (ΔSCF). The hole is spherical and has no spin, and the rest of the core is frozen. The runs have no spin. The electron leaves the molecule. With a hole the bands' fillings are held, with few or no empty bands, so VASP's warnings of too few bands and of their order are expected. The energy is minimised until a step gains under 3 meV, or for at most 40 steps (twice, if those still gain over 30), in PBEsol from the ground state's orbitals, and then in each other functional from the last one's. That aims at the state which grows out of the ground state, though where the hole pulls an empty level down, electrons can drift into it. Ge's 3d shell is in the valence, so a hole in its 3p shell stands in for one in 3d. Charges are Bader's, from critic2, and count the hole's own. They're only a rough guide to a shift, since a hole makes its atom's basin swell, and the border between two atoms of one element moves easily.", "scale": "The calculation gives only differences, so each functional is made to match one measured line of each element, which no shift depends on: Ge 3d5/2 at 36.85 eV in GeH4 gas (our estimate from the unresolved doublet's 36.9 eV in Perry and Jolly, 1973, on a later calibration); C 1s at 290.84 eV in CH4 gas (as given by Wang and Chong, 2025).", "known_errors": "Our lab check was on free molecules. r²SCAN missed 90 measured shifts between two gases or two atoms of one by 0.14 eV on average, or 7% of their mean size (HSE06 by 0.16 eV, RPBE by 0.21 eV and PBEsol by 0.17 eV), and by 0.8 at most, and had the right sign in 86 of the 86 of 0.2 eV or more. That met our own marks. On the molecules by which we chose the PAW files, r²SCAN's shifts differed on average from those of all-electron PySCF, whose whole core relaxes, by 0.04 eV for Ge (1%; 5 molecules; 0.10 eV in the final-state part alone) and 0.05 eV for C (1%; 10 molecules; 0.03 eV in the final-state part alone). A line also depends on its structure: bonds 0.02 Å shorter moved one molecule's Hf 4f by 0.22 eV.", "lines": [{"line": "Ge 3d5/2", "atom": "Ge1", "which_is": "Ge bonded to 4 C", "atoms_like_it_with_itself": 1, "bond_lengths_ang": {"C": [1.95, 1.95, 1.95, 1.95]}, "binding_energy_eV": {"r²SCAN": 35.38, "HSE06": 35.43, "RPBE": 35.39, "PBEsol": 35.43}, "shifts": [{"from": "free GeH4's Ge bonded to 4 H", "eV": {"r²SCAN": -1.47, "HSE06": -1.42, "RPBE": -1.46, "PBEsol": -1.42}, "initial-state_part_in_r²SCAN_eV": -0.84, "final-state_part_in_r²SCAN_eV": -0.63}], "in_r²SCAN": {"bader_charge_without_and_with_the_hole_e": [1.54, 1.47]}}, {"line": "C 1s", "atom": "C2", "which_is": "C bonded to 3 H and Ge", "atoms_like_it_with_itself": 4, "bond_lengths_ang": {"H": [1.09, 1.09, 1.09], "Ge": [1.95]}, "binding_energy_eV": {"r²SCAN": 289.75, "HSE06": 289.77, "RPBE": 289.73, "PBEsol": 289.82}, "shifts": [{"from": "free CH4's C bonded to 4 H", "eV": {"r²SCAN": -1.09, "HSE06": -1.07, "RPBE": -1.11, "PBEsol": -1.02}, "initial-state_part_in_r²SCAN_eV": -0.01, "final-state_part_in_r²SCAN_eV": -1.08}], "in_r²SCAN": {"bader_charge_without_and_with_the_hole_e": [-0.39, -1.23]}}], "agreement_of_the_functionals": {"shifts_whose_sign_they_agree_on": 2, "shifts_whose_sign_they_disagree_on": 0, "their_mean_span": "0.07 eV, or 6% of the shifts' mean size"}, "structure": {"about": "In Å. The atoms with lines are numbered.", "atoms": ["Ge1 0.00 0.00 0.00", "C2 1.81 0.33 0.66", "C -0.85 -1.38 1.09", "H -1.86 -1.58 0.74", "H -0.90 -1.06 2.14", "H -0.28 -2.31 1.05", "C -1.04 1.65 0.10", "H -1.10 2.00 1.14", "H -0.59 2.43 -0.50", "H -2.06 1.48 -0.26", "H 1.78 0.67 1.69", "H 2.30 1.10 0.06", "H 2.41 -0.58 0.60", "C 0.08 -0.60 -1.86", "H -0.92 -0.79 -2.24", "H 0.66 -1.52 -1.94", "H 0.55 0.16 -2.48"]}, "run_times": ["the ground state of a molecule in VASP, in PBEsol and then RPBE and then r²SCAN and then HSE06 (17 atoms): 148 s on 16 vCPUs (AMD EPYC).", "a core hole of a molecule in VASP, in PBEsol and then RPBE and then r²SCAN and then HSE06, 2 runs (17 atoms): 112 to 132 s each on 16 vCPUs (AMD EPYC)."]}